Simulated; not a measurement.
{"formula": "Pd2SnGe", "space_group": "P2_1/m", "property": "Mössbauer parameters", "of": {"nucleus": "119Sn"}, "method": {"name": "r²SCAN", "program": "dft", "known_error": "In our tests its isomer shifts missed 27 measured ones by 0.12 mm/s on average, and its splittings were typically a quarter off, and too large for tin(II)."}, "notes": ["The parameters are for atoms at rest. Velocities are for the γ ray of 23.87 keV. The splitting has the sign of eQVzz, for the excited level's tabulated quadrupole moment Q of −132 mb (Stone, IAEA, INDC(NDS)-0833, 2021).", "The isomer shift is against CaSnO₃ or SnO₂, from the density at the nucleus by a straight line that is fitted to the measured shifts of 27 sites. How well it ranks similar crystals hasn't been tested.", "Spin–orbit coupling is left out, which can move the gradients at and beside Sn. In our tests it moved some heavy elements' by next to nothing, and Bi's in Bi₂Se₃ by over half."], "values": {"sites": {"Sn": {"isomer_shift_mm_per_s": 1.96, "quadrupole_splitting_mm_per_s": 0.72, "Vzz_1e21_V_per_m2": -8.43, "asymmetry": 0.45, "Vzz_axis": "towards a neighbouring Pd"}}}, "structure": {"cell": {"a": 5.958, "b": 3.739, "c": 6.428, "beta": 90.39}, "sites": [["Pd", "2e", 0.0032, 0.25, 0.2152], ["Pd", "2e", 0.4876, 0.25, 0.3221], ["Sn", "2e", 0.3042, 0.25, 0.9116], ["Ge", "2e", 0.8057, 0.25, 0.579]], "relaxed_in": "r²SCAN", "starting_structure": "a calculated one from the Open Quantum Materials Database"}, "ground_state": {"method": "r²SCAN", "program": "dft", "energy_above_hull_meV_per_atom": 16, "magnetic_order": "none"}, "notes_on_the_results": {"notes": ["By Löwdin's projections, Sn's valence shell holds 1.45 s and 2.58 p electrons, of which the p orbital along the axis of Vzz holds 0.93 electrons, and the two across it 0.83 each on average. These counts move charge from anions to cations, so they compare only between sites with like neighbours, and to about 0.03 electron. In our tests an imbalance of under 0.2 electron followed the gradient poorly. In a few test crystals an s electron was worth about +3.6 mm/s of shift, and a p electron −0.4.", "The remaining notes are on the crystal's structure and ground state.", "Another structure of this formula, one from Alexandria in space group P2_1/c, lies 10 meV per atom below the crystal."]}, "run_times": {"this_property": ["r²SCAN single point with electric field gradients, 2 runs (8 atoms): 12 s (1,260 k-points) and 61 s (2,700 k-points) on 16 vCPUs.", "r²SCAN single point (8 atoms, 600 k-points): 29 s on 16 vCPUs (Intel Xeon).", "Together these used 27 vCPU-minutes."]}}